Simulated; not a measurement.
{"formula": "Rb2PtH6", "space_group": "Fm-3m", "property": "Bader charges", "method": {"name": "r²SCAN, with Bader's analysis of the density", "program": "our DFT code", "known_error": "In our tests on over 100 crystals, our DFT code's and VASP's mean charges of an element differed by 0.01 e in the median, and by about 0.3 e at most, in perchlorates, where our DFT code's match a calculation with all the electrons."}, "notes": ["A Bader charge is not an oxidation state: in a salt it's usually smaller, and in an alloy it also counts how the atoms share the space.", "Our own script averages the atoms' charges, and gives any maximum of the density on a bond between two like atoms of a non-metal or metalloid to those atoms.", "The values leave out spin–orbit coupling.", "The remaining notes are on the crystal's structure and ground state.", "The gap in r²SCAN is typically 20 to 30% too narrow, by our tests.", "With spin–orbit coupling a gap in r²SCAN is usually too narrow, so it needn't be nearer the real one than the gap without."], "structure": {"cell": {"a": 8.505}, "sites": [["Rb", "8c", 0.25, 0.25, 0.25], ["Pt", "4a", 0, 0, 0], ["H", "24e", 0.193, 0, 0]], "relaxed_in": "r²SCAN", "starting_structure": "a calculated one from the Materials Project"}, "values": {"mean_charges_e": {"Rb": 0.84, "Pt": 0.1, "H": -0.3}, "mean_basin_volumes_Å3": {"Rb": 29.3, "Pt": 21.0, "H": 11.0}}, "ground_state": {"method": "r²SCAN", "program": "our DFT code", "energy_above_hull_meV_per_atom": 0, "magnetic_order": "none"}, "notes_on_the_results": {"notes": ["The basins leave out 5% of the cell, where the density is under 0.001 electrons per bohr³."]}, "run_times": {"this_property": ["Our DFT code, r²SCAN single point with Bader charges (9 atoms, 6×6×6 k-mesh): 5 s on 4 vCPUs (AMD EPYC)."]}}